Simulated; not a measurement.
{"reaction": "CH3I → CH3 + I", "what": "Loss of I from iodomethane as a radical, in the gas", "about": "Each species is calculated as one uncharged molecule in vacuum, in its lowest form found, whatever its form in a real solid, liquid or vapour. Molecules are chosen to fill series, and some have never been made.", "series": ["Loss of I from MH3I as a radical, in the gas", "Loss of X from CH3X as a radical, in the gas", "Loss of I from CIZ3 as a radical, in the gas", "Loss of I from CIₙH₄₋ₙ as a radical, in the gas"], "method": {"program": "The DFT code, in Gaussian basis sets, with all electrons and scalar relativity (X2C).", "structures": "Shapes, conformers and spins were searched with the learned potential OrbMol-v2. The lowest few of each spin were then relaxed in PBE0-D3(BJ), which also gave the harmonic vibrations. That used x2c-TZVPPall on C and H, and the energies' basis on other atoms.", "energies": "Single points on those structures, each with a search for lower electronic states, in x2c-TZVPPall (quadruple zeta from K on) with added diffuse functions, and with no counterpoise correction. Open shells are unrestricted, and so is a singlet where that lowers it. Each species has the spin that is lowest in ωB97M-V, which is the main method. ωB97M(2) is a double hybrid.", "CCSD(T)": "On restricted Hartree–Fock orbitals, in x2c-TZVPPall, plus MP2's change on going to x2c-QZVPPall with added diffuse functions. Hf to Hg instead have cc-pwCVTZ-PP and cc-pwCVQZ-PP, with core potentials. The valence is correlated, with any shells just under it, and the rest is frozen. It isn't extrapolated to a complete basis.", "thermal_terms": "An ideal gas at 1 bar, of rigid rotors with PBE0-D3(BJ)'s unscaled harmonic vibrations. The entropy of modes under about 100 cm⁻¹ is damped by Grimme's formula. Only one conformer counts, so entropies and free energies of floppy molecules are rough. All the methods share these terms, and the spin–orbit shift.", "charges_and_bond_orders": "Intrinsic charges and spin populations come from the DFT code's own form of intrinsic atomic orbitals, and bond orders are Wiberg–Mayer indices in similar orbitals.", "spin_orbit_coupling": "Its shift is that of self-consistent two-component PBE0, in a triple-zeta basis with spin–orbit core potentials on heavy atoms. A light degenerate radical has its first-order lowering instead, and a free F, Cl or Br atom has its hydride's shift plus that lowering (an atom's from the DFT code's built-in PBE atom)."}, "check_against_measurements": "On 36 measured main-group bond enthalpies (nearly all to H, halogens or alkyls, and none of them to Ga or In), ωB97M-V is off by a mean of 10 kJ/mol (3.1%), and passes the marks that were set beforehand. Its changes between like molecules are 18% off, and 40 of the 40 clear ones have the right sign. The other methods' mean errors are PBE0-D3(BJ) 4.7% on 39, r²SCAN-D4 5.4% on 39, ωB97M(2) 3.3%, CCSD(T) 3.3% on 38. Cases that the two ωB97M functionals were probably fitted to don't count for those.", "check_of_the_search": "Of 139 random reactions that were searched again, with 2.5 times the effort and other random starts, 0 of 263 species and 2 of 32 saddles came out over 4 kJ/mol lower. The largest fall in a barrier was 41 kJ/mol (13%). The reaction enthalpies moved by a mean of 0.1 kJ/mol (0.04%). That leaves out 1 whose repeat hadn't ended.", "products_less_reactants": {"enthalpy_at_298_K_kJ_per_mol": {"ωB97M-V": 225.7, "PBE0-D3(BJ)": 231.3, "r²SCAN-D4": 215.7, "ωB97M(2)": 235.6, "CCSD(T)": 231.2}, "agreement": "The 5 values agree on its sign. They span 20 kJ/mol, or 9% of ωB97M-V's.", "its_parts_kJ_per_mol": {"ωB97M-V electronic energy": 268.8, "spin–orbit shift": -31.1, "PBE0-D3(BJ) zero-point energy": -18.0, "heating to 298 K": 5.9}, "PBE0-D3(BJ)_entropy_at_298_K_J_per_mol_K": 122, "ωB97M-V_Gibbs_energy_at_1_bar_kJ_per_mol": {"298 K": 189, "500 K": 164, "700 K": 138}, "D3(BJ)_dispersion's_part_of_PBE0's_value_kJ_per_mol": 4.5}, "the_broken_bond_in_PBE0-D3(BJ)": {"ligand": "I", "distances_Å": {"C–I": 2.129}, "bond_order": 1.02, "relaxed_force_constant_N_per_m": 225, "ligand's_intrinsic_charge_e": 0.02, "ligand's_Bader_charge_e": 0.01, "electronic_energy_to_part_the_unrelaxed_fragments_kJ_per_mol": 297, "their_relaxation_afterwards_kJ_per_mol": {"the rest": -22, "the ligand": 0}}, "ceilings_on_the_rate": {"method": "A rough ceiling, as no path was searched: the equilibrium constant, times the rate at which the two products would rejoin if every collision of hard spheres 5 Å across did so, and at most kT/h. A barrier to rejoining, a change of spin or the need to line up makes the real rate lower, perhaps by powers of ten. It's the forward rate alone, in the high-pressure limit, so a small molecule at a reactor's pressure can be far slower, and a surface far faster. The rates aren't checked against measurements, and an error of 10 kJ/mol changes one 8-fold at 300 °C. The methods share their entropies, whose error can be tenfold too, and isn't in the spread.", "200 °C": {"log10_of_the_rate_per_s": {"ωB97M-V": -8.5, "PBE0-D3(BJ)": -9.1, "r²SCAN-D4": -7.4, "ωB97M(2)": -9.6, "CCSD(T)": -9.1}, "spread_across_methods_in_powers_of_ten": 2.2, "in_ωB97M-V": {"set_by": "the products' parting", "ΔH_kJ_per_mol": 228, "log10_of_the_prefactor_of_exp(−ΔH/RT)_per_s": 16.7}}, "300 °C": {"log10_of_the_rate_per_s": {"ωB97M-V": -4.1, "PBE0-D3(BJ)": -4.6, "r²SCAN-D4": -3.2, "ωB97M(2)": -5.0, "CCSD(T)": -4.6}, "spread_across_methods_in_powers_of_ten": 1.8, "in_ωB97M-V": {"set_by": "the products' parting", "ΔH_kJ_per_mol": 229, "log10_of_the_prefactor_of_exp(−ΔH/RT)_per_s": 16.7}}, "400 °C": {"log10_of_the_rate_per_s": {"ωB97M-V": -1.0, "PBE0-D3(BJ)": -1.5, "r²SCAN-D4": -0.3, "ωB97M(2)": -1.8, "CCSD(T)": -1.5}, "spread_across_methods_in_powers_of_ten": 1.5, "in_ωB97M-V": {"set_by": "the products' parting", "ΔH_kJ_per_mol": 229, "log10_of_the_prefactor_of_exp(−ΔH/RT)_per_s": 16.7}}}, "species": [{"species": "CH3I", "name": "iodomethane", "formula": "CH3I", "spin": "singlet", "starts_relaxed": {"by the learned potential": 16, "by DFT, until clearly higher": 3}, "in_PBE0-D3(BJ)": {"bonds_to_the_centre": [{"ligand": "H", "count": 3, "distances_Å": {"C–H": 1.085}, "bond_order": 0.94, "relaxed_force_constant_N_per_m": 551, "ligand's_intrinsic_charge_e": 0.21}, {"ligand": "I", "count": 1, "distances_Å": {"C–I": 2.129}, "bond_order": 1.02, "relaxed_force_constant_N_per_m": 225, "ligand's_intrinsic_charge_e": 0.02}], "angles_degrees": {"H–C–H": [111], "H–C–I": [108]}, "centre's_charge_e": {"intrinsic": -0.66, "Bader": -0.17}, "dipole_moment_D": 1.72, "highest_filled_level_eV": -7.31, "orbital_gap_eV": 6.37, "zero_point_energy_kJ_per_mol": 96.2, "entropy_at_298_K_J_per_mol_K": 253, "strongest_harmonic_infrared_bands_[cm⁻¹,km/mol]": [[558, 2], [897, 11], [1278, 20], [1463, 12], [3101, 8]], "atoms_Å": "C 0.000 0.000 0.000; H 0.776 -0.603 -0.459; H 0.283 1.047 0.030; H -0.249 -0.367 0.990; I -1.745 -0.164 -1.208"}}, {"species": "CH3", "name": "methyl radical", "formula": "CH3", "spin": "doublet", "⟨S²⟩_in_ωB97M-V": 0.753, "starts_relaxed": {"by the learned potential": 16, "by DFT, until clearly higher": 3}, "in_PBE0-D3(BJ)": {"bonds_to_the_centre": [{"ligand": "H", "count": 3, "distances_Å": {"C–H": 1.079}, "bond_order": 0.96, "relaxed_force_constant_N_per_m": 578, "ligand's_intrinsic_charge_e": 0.2}], "angles_degrees": {"H–C–H": [120]}, "centre's_charge_e": {"intrinsic": -0.59, "Bader": -0.12}, "centre's_intrinsic_spin_population": 1.09, "dipole_moment_D": 0.0, "highest_filled_level_eV": -6.82, "orbital_gap_eV": 5.2, "zero_point_energy_kJ_per_mol": 78.2, "entropy_at_298_K_J_per_mol_K": 195, "strongest_harmonic_infrared_bands_[cm⁻¹,km/mol]": [[525, 82], [1400, 7], [3311, 7]], "atoms_Å": "C 0.000 0.000 0.000; H 0.547 -0.641 -0.674; H -0.046 1.063 -0.183; H -0.502 -0.422 0.857"}}, {"species": "I", "name": "iodine atom", "formula": "I", "smiles": "[I]", "spin": "doublet", "⟨S²⟩_in_ωB97M-V": 0.753}], "run_times": ["search over shapes, conformers and spins, with the learned potential OrbMol-v2, 2 runs (4 to 5 atoms): 8 to 16 s each on 4 vCPUs (AMD EPYC).", "PBE0-D3(BJ) relaxations and vibrations, in the DFT code, 3 runs (1 to 5 atoms): 6 to 65 s each on 4 vCPUs (AMD EPYC).", "single points in four functionals, with PBE0's charges and bond orders, in the DFT code, 3 runs (1 to 5 atoms): 7 to 45 s each on 4 vCPUs (AMD EPYC).", "PBE0 single points without and with spin–orbit coupling, in the DFT code, 3 runs (1 to 5 atoms): 4 to 8 s each on 4 vCPUs (AMD EPYC).", "CCSD(T) in a triple-zeta basis, and MP2 in a quadruple-zeta one, in the DFT code (5 atoms): 10 s on 8 vCPUs (AMD EPYC).", "CCSD(T) in a triple-zeta basis, and MP2 in a quadruple-zeta one, in the DFT code, 2 runs (1 to 4 atoms): 4 to 5 s each on 4 vCPUs (AMD EPYC).", "PBE0-D3(BJ) single points of the two unrelaxed fragments, in the DFT code (4 atoms): 7 s on 4 vCPUs (AMD EPYC)."]}